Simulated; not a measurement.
{"formula": "Mo6Co7", "space_group": "R-3m", "property": "magnetocrystalline anisotropy and orbital moments", "method": {"name": "r²SCAN with spin–orbit coupling, in the projected form, by second variation, summed by tetrahedra, without the spins' canting", "program": "dft", "known_error": "On 20 ferromagnetic metals in our tests, given their measured structures and orders, it had the measured easy direction for 16 and the anisotropy constant within a factor of two for 10, but another order can reverse its sign. r²SCAN has no unique form for spins that can tilt. On 60 random magnets with small cells, in the DFT code but with smearing, older PAW data and coarser k-meshes, the spin–orbit part in its multicollinear form, which we trust less, differed from the projected form's by a median of 21%, and had the other sign for 6."}, "notes": ["The anisotropy is for 0 K, and includes the dipolar energy. We haven't tested the orbital moments against measurements.", "An element's sites are numbered as they come in the structure.", "The remaining notes are on the crystal's structure and ground state.", "r²SCAN puts the magnetic metals Cr, Fe and Co too low in energy beside many of their compounds, so one that has been made can seem unstable, most of all where that element is among its competing phases.", "r²SCAN can give a metal moments that are too large, or that the real one lacks, and can choose the wrong order."], "caution": "The crystal's structure or ground state is in some doubt; see the notes after the results.", "structure": {"cell": {"a": 4.756, "c": 25.549}, "sites": [["Mo", "6c", 0, 0, 0.1666], ["Mo", "6c", 0, 0, 0.3479], ["Mo", "6c", 0, 0, 0.4529], ["Co", "3a", 0, 0, 0], ["Co", "18h", 0.1681, 0.8319, 0.9243]], "relaxed_in": "r²SCAN", "starting_structure": "a measured one from the Crystallography Open Database"}, "values": {"anisotropy_constant_MJ_per_m3": -1.47, "anisotropy_energy_meV_per_magnetic_atom": -0.22, "easy_plane_at_right_angles_to": "c", "direction_is_clear_of_the_k_point_error": true, "field_that_turns_it_out_of_the_plane_T": 4.5, "spin_magnetisation_T": 0.82, "orbital_moments_μB": {"spins along c": {"Mo1": -0.024, "Mo2": 0.011, "Mo3": 0.018, "Co1": 0.105, "Co2": 0.074}, "spins along a": {"Mo1": 0.003, "Mo2": 0.009, "Mo3": -0.006, "Co1": 0.078, "Co2": 0.088}}}, "ground_state": {"method": "r²SCAN", "program": "dft", "energy_above_hull_meV_per_atom": 83, "magnetic_order": "ferromagnetic", "kind_of_order_is_decided_in_this_method": false}, "notes_on_the_results": {"notes": ["Spin–orbit coupling is added to the collinear state by second variation. In r²SCAN the spin moments within atomic spheres are Mo1 0.13, Mo2 0.21, Mo3 −0.10, Co1 1.91, Co2 1.68 μB.", "The spins lie in the plane at right angles to c. Along c they cost 0.219 meV per magnetic atom more, so K = −1.47 MJ/m³, to within about 0.20 from the k-points and how they are summed.", "In meV per magnetic atom, the energy along a less that along c is made of −0.145 from spin–orbit coupling in second variation with smearing, −0.060 from removing the smearing and −0.013 from the dipolar fields between the atoms (without a sample's shape). Half the change in each element's spin–orbit energy is Mo −0.075, Co −0.068. That splits what two elements cause together equally between them, and would add up to the first part if second order were exact.", "Orbital moments are means over a site's atoms, projected on orthogonalised (Löwdin) atomic orbitals, in second variation, and positive where parallel to the atom's spin.", "As a magnet it has no easy axis, and so no magnetic hardness.", "The dipolar part is summed over the spin density of the run without spin–orbit coupling. It leaves out each atom's field on itself, taking an atom to be all the points that lie nearest to it.", "In its projected form, r²SCAN sees the spin density only along the direction that is being tested, so a tilt of the spins away from that direction has no exchange field. Symmetry lets the spins cant when they lie along some of these directions. The projected form leaves out the energy of that canting, which can exceed the whole anisotropy, and reverse its sign.", "The finest k-mesh has 6,912 points. The directions' energies are summed on it by tetrahedra, which have no smearing but converge more slowly with the k-mesh. The density, the spin and orbital moments and the elements' shares have a Gaussian smearing of 0.1 eV. The PAW data and the cutoff, of 561 eV, are the defaults of the DFT code.", "The remaining notes are on the crystal's structure and ground state.", "The magnetic order is undecided, since the lowest states are too close to rank with confidence."]}, "run_times": {"this_property": ["r²SCAN single point (13 atoms, 256 k-points, spin-polarised): 59 s on 4 vCPUs (Intel Xeon).", "NumPy and SciPy, dipolar sum over the spin density: 13 s on 4 vCPUs (Intel Xeon).", "r²SCAN single point with force-theorem magnetic anisotropy, continued from the converged state, 2 runs (13 atoms, 256 k-points, spin-polarised): 5.9 min (2,048-point k-mesh for the non-self-consistent bands) and 20 min (6,912-point k-mesh for the non-self-consistent bands) on 4 vCPUs (Intel Xeon).", "Together these used 1.8 vCPU-hours."]}}